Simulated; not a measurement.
{"formula": "La2Mg6Ga3", "space_group": "P-62m", "property": "optical response and colour of a metal", "method": {"name": "r²SCAN", "program": "dft", "known_error": "In our tests on 21 metals, its reflectance near 633 nm missed the measured one by 4 percentage points in the median, but by 19 to 28 in copper, TiN and AuAl₂, and in an earlier test by 38 in VN."}, "notes": ["The spectrum is that of independent particles, without local fields or spin–orbit coupling. The free electrons' damping isn't calculated, but taken as 0.1 eV. The transitions between bands are smeared by 0.1 eV, and their lifetimes, which would smooth peaks and dips, are left out.", "A reflectance is a flat surface's at normal incidence, and the colour is that of its mirror reflection in daylight. They and ε are means over polarisations. The film is free-standing and has that mean ε, and the sunlight is AM1.5G. The sphere is far smaller than the wavelength, and a value for a range is a mean over photon energy. The dip is the lowest clear local minimum from 390 to 750 nm, and its place is only rough.", "r²SCAN misplaces the f levels of La, so the transitions from or to them are unreliable.", "The lowest plasmon is taken as the first energy at which ε₁ rises through zero with an ε₂ under 2, or under 5 if that zero is sharp. The strongest peak of energy loss can lie far higher. Over 8 eV ε₁ often grazes zero, so the plasmon can be many eV wide, and another zero could have counted. Its energy hasn't been tested against measurement."], "structure": {"cell": {"a": 8.278, "c": 4.511}, "sites": [["La", "2c", "1/3", "2/3", 0], ["Mg", "3f", 0.209, 0, 0], ["Mg", "3g", 0.7118, 0, 0.5], ["Ga", "3g", 0.385, 0, 0.5]], "relaxed_in": "r²SCAN", "starting_structure": "a calculated one from the Alexandria database"}, "values": {"unscreened_plasma_energy_of_free_electrons_eV": 2.98, "least_unscreened_plasma_energy_over_polarisations_eV": 2.67, "polarisation_of_plasmon_and_onset": "along c", "lowest_plasmon_eV": 11.92, "interband_onset_eV": null, "reflectance_percent": {"450 nm": 55, "550 nm": 58, "633 nm": 60, "650 nm": 60}, "permittivity_at_633_nm": {"ε1": -5.1, "ε2": 21}, "dip_in_reflectance": {"wavelength_nm": 470, "reflectance_percent": 54}, "interband_ε2": {"0.5 eV": 68, "0.75 eV": 43, "1 eV": 36, "1.25 eV": 28, "1.5 eV": 22, "2 eV": 20, "3 eV": 13, "5 eV": 4.5}, "plasmonic_quality_−ε1/ε2_at_633_nm": 0.24, "colour_CIELAB": {"L*": 81, "a*": 0, "b*": 3, "C*": 3}, "sunlight_absorbed_by_an_opaque_piece_percent": 40, "daylight_through_a_10_nm_film_percent": 23, "width_of_hyperbolic_range_eV": 0.0, "absorption_of_a_small_sphere_in_water_um2_per_um3": {"400 to 700 nm": 16, "700 to 1350 nm": 5.1}, "mean_interband_ε2_from_800_to_2500_nm": 36}, "ground_state": {"method": "r²SCAN", "program": "dft", "energy_above_hull_meV_per_atom": 76, "magnetic_order": "none"}, "notes_on_the_results": {"notes": ["The free electrons' plasma energy is 2.98 eV (2.7 across c and 3.5 along c). The plasmon is given for light polarised along c, where the crystal conducts best. That polarisation's ε₁ first rises through zero at 1.40 eV, but with an ε₂ of 17 that is too damped to count as a plasmon. The lowest zero that is sharp, or has little loss, is the plasmon at 11.92 eV.", "Up to 8 eV, the mean ε₂ of the transitions between bands has a local peak of 30 at 1.7 eV. For light polarised along c, the ε₂ of the transitions between bands is already over 1 at 0.3 eV, the lowest energy that is looked at, so no onset is given. A clear window, in which it stays under 1 just above the plasmon, is looked for only where the plasmon lies under 5 eV.", "The absorption of a small sphere of it in water has no strong, clear peak between 0.5 and 5 eV, but rises to 102 μm² per μm³ by 5 eV. The sphere's plasmon needs ε₁ near −3.5 and a small ε₂.", "From 1.65 eV to 1.77 eV, ε₁ is negative for one polarisation and positive for another, and that is the widest of several such stretches. But to count as hyperbolic it has to be larger in size than ε₂ in both, and no such range is 0.05 eV wide. Within that stretch it comes nearest at 1.69 eV, where ε is −3.8 + 31i across c and 3.2 + 27i along c."]}, "run_times": {"this_property": ["r²SCAN single point with independent-particle optics (11 atoms, 270 k-points, 161 bands, k·p interpolation between the k-points): 2.9 min on 4 vCPUs (Intel Xeon)."]}}